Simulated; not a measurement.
{"series": "Films of SrPd5 (space group P6/mmm) with diffuse faces", "what_changes": "the face and the current's direction", "about": "These values are gathered from the members' own records, and the series may have further members that aren't given here. A pair of members is compared in the methods that have both. The methods disagree on it if two put it in opposite orders, each by more than any stated margin, and it's otherwise too close to tell if one is within that margin. Signs are counted likewise. A percentage is null where the mean size is within the margin. Agreement between methods doesn't show that they're right.", "quantities": [{"quantity": "the resistivity at 10 nm and 295 K, in µΩ cm", "methods_and_checks": ["Plane-wave PAW DFT, on perfect crystals, each at its functional's own 0 K lattice. Each film or square line is a flawless single crystal at 295 K, with the bulk's bands, and with walls that are assumed to scatter every electron diffusely. Grain boundaries, liners, surface states and confinement are left out, so the narrowest widths only show that model's limit. It's solved in the relaxation-time approximation, in which each state takes the transport time of the nearest patch of the Fermi surface in the bulk's full Boltzmann solution for scattering by phonons. A mean is over 192 evenly spread orientations, as for long grains in series. This model passed its lab check on elemental metals' films. With diffuse faces the main method differed from 16 measured rises in resistivity of thin single-crystal films, of 6 elemental metals and nearly all from one laboratory, by 39% on average (12 too low), where our limit for passing is 50%, and gave about half of the one magnet's. It differed from 12 less certain values by a factor of 1.5 on average. An earlier study of this model missed a stricter limit on more films. Lines are unchecked. No compound has a firm check. The indices count a conventional cell whose a, b and c are 5.41, 5.41 and 4.39 Å."], "members": [{"member": "(0001), with the current along [11-20]", "r²SCAN": 25.2, "PBEsol": 23.0, "RPBE": 27.2, "r²SCAN with spin–orbit coupling": 27.2}, {"member": "(0001), with the current at right angles to [11-20]", "r²SCAN": 25.2, "PBEsol": 23.0, "RPBE": 27.2, "r²SCAN with spin–orbit coupling": 27.2}, {"member": "(10-10), with the current along [0001]", "r²SCAN": 19.6, "PBEsol": 17.3, "RPBE": 21.1, "r²SCAN with spin–orbit coupling": 20.3}, {"member": "(10-10), with the current at right angles to [0001]", "r²SCAN": 29.8, "PBEsol": 26.7, "RPBE": 31.9, "r²SCAN with spin–orbit coupling": 31.8}, {"member": "(11-20), with the current along [0001]", "r²SCAN": 19.6, "PBEsol": 17.2, "RPBE": 21.1, "r²SCAN with spin–orbit coupling": 20.3}, {"member": "(11-20), with the current at right angles to [0001]", "r²SCAN": 28.6, "PBEsol": 26.2, "RPBE": 30.8, "r²SCAN with spin–orbit coupling": 30.6}, {"member": "(10-11), with the current along [-12-10]", "r²SCAN": 28.9, "PBEsol": 26.0, "RPBE": 30.9, "r²SCAN with spin–orbit coupling": 30.8}, {"member": "(10-11), with the current at right angles to [-12-10]", "r²SCAN": 27.3, "PBEsol": 24.6, "RPBE": 29.2, "r²SCAN with spin–orbit coupling": 28.7}], "agreement": {"margin": 0.3, "all methods": {"on_each_member's_sign": {"agree": 8, "disagree": 0}, "on_each_pair's_order": {"agree": 25, "disagree": 0, "too_close_to_tell": 3}}, "PBEsol against r²SCAN": {"on_each_member's_sign": {"agree": 8, "disagree": 0}, "on_each_pair's_order": {"agree": 25, "disagree": 0, "too_close_to_tell": 3}, "mean_difference": -2.53, "mean_absolute_difference_as_percent_of_the_mean_size": 9.9, "mean_absolute_difference_in_changes_between_members_as_percent_of_their_mean_size": 8.4}, "RPBE against r²SCAN": {"on_each_member's_sign": {"agree": 8, "disagree": 0}, "on_each_pair's_order": {"agree": 25, "disagree": 0, "too_close_to_tell": 3}, "mean_difference": 1.9, "mean_absolute_difference_as_percent_of_the_mean_size": 7.4, "mean_absolute_difference_in_changes_between_members_as_percent_of_their_mean_size": 6.3}, "r²SCAN with spin–orbit coupling against r²SCAN": {"on_each_member's_sign": {"agree": 8, "disagree": 0}, "on_each_pair's_order": {"agree": 25, "disagree": 0, "too_close_to_tell": 3}, "mean_difference": 1.59, "mean_absolute_difference_as_percent_of_the_mean_size": 6.2, "mean_absolute_difference_in_changes_between_members_as_percent_of_their_mean_size": 13.4}}}]}